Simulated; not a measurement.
{"formula": "CaB2C2", "space_group": "I4/mcm", "property": "point defect", "of": {"defect": "Li on Ca's site"}, "method": {"name": "HSE06 supercell at one k-point, with the atoms held where r²SCAN left them after a search in PBEsol, and corrected for its size", "program": "VASP 6.6.1, with our DFT code for the band gap and the permittivities, and pydefect 0.10.1 for the correction", "known_error": "Only two deep acceptors' levels were checked, which were 0.06 and 0.13 eV deeper than measured."}, "notes": ["Charges from +1 to −1 were calculated, in a supercell of 80 atoms whose images lie 10.6 Å apart. There, at one mean-value k-point, away from Γ, VASP relaxed six defect structures with PBEsol, and then, with r²SCAN, the best at each charge that the defect held. A relaxation stops, often at its first step in the second functional, once it is predicted to gain under 4 meV more in the first or 8 meV in the second, and that gain is counted. One that runs out of steps may have up to 50 meV left. The size correction (after Kumagai and Oba) uses a static permittivity of 16 to 20 by axis.", "Only the nearest neighbours are listed, so longer bonds may be left out.", "A shallow level's depth isn't the hybrid's own, since the model takes its mass and permittivity from the study in r²SCAN."], "caution": "Some of these results are doubtful; see the notes after them.", "values": {"host_band_gap_eV": 1.0, "stable_charges": [0, -1], "transition_levels": [{"charges": "0/-1", "above_valence_band_eV": 0.02, "below_conduction_band_eV": 0.97, "kind": "shallow acceptor"}]}, "structure": {"cell": {"a": 5.346, "c": 7.391}, "sites": [["Ca", "4a", 0, 0, 0.25], ["B", "8h", 0.1385, 0.6385, 0], ["C", "8h", 0.3404, 0.8404, 0]], "relaxed_in": "r²SCAN", "starting_structure": "a calculated one from the Materials Project"}, "ground_state": {"method": "r²SCAN", "program": "our DFT code", "energy_above_hull_meV_per_atom": 0, "magnetic_order": "none"}, "notes_on_the_results": {"notes": ["VASP then ran HSE06 on two of the defect's structures and on the perfect cell, with the atoms held. Those are the states that were stable in r²SCAN or might become so, and the hybrid hasn't tested any other charge. The valence-band top is the perfect cell's highest level, moved by r²SCAN's step from its k-point to the true top, and the gap of 1.0 eV is HSE06's by our DFT code.", "As the Fermi level rises through the gap, the defect's charge goes from 0 to −1. (0/−1) is shallow: no deeper state of its hole was found, and a hydrogen-like model with a calculated band mass of 0.53 free-electron masses binds it by roughly 0.021 eV. No positive state was found to be stable in the gap.", "Counting from the valence-band top, the study from r²SCAN's energies, in the same gap, has (0/−1) shallow, about 0.021 eV from the valence-band top by a hydrogen-like model.", "At a charge of −1, it has 8 C at 2.72 to 2.79 Å and 8 B at 2.73 to 2.80 Å, where Ca had 8 C at 2.73 Å and 8 B at 2.77 Å.", "In HSE06 some of the charge is in a band at a charge of 0, so that state is left out.", "These further numbers aren't settled. A state at a charge of 0 isn't counted, since some of the charge is in a band. If it is counted, then by HSE06's own states, at 0 and −1, (0/−1) lies 0.08 eV above the valence-band top. The energy of so spread a hole depends on the cell. At its one k-point, the perfect crystal's highest filled level lies 0.26 eV below the valence-band top, and the hole gains up to 0.15 eV by exchange with itself.", "The remaining notes are on the crystal's structure and ground state.", "At its size, the gap in r²SCAN is typically 20 to 40% too narrow, by our tests, and can be under half the real one."]}, "run_times": {"this_property": ["Our DFT code, r²SCAN single point (10 atoms, 5×5×5 k-mesh): 6 s on 4 vCPUs (AMD EPYC).", "Our DFT code, HSE06 single point with band energies (10 atoms, 5×5×5 k-mesh, bands at 6 k-points): 40 s on 16 vCPUs (AMD EPYC).", "Our DFT code, r²SCAN single point with band energies (10 atoms, 6×6×6 k-mesh, bands at 4 k-points): 8 s on 4 vCPUs (AMD EPYC).", "Our DFT code, r²SCAN DFPT Γ-point phonons, permittivity and Born charges with their ground state (10 atoms, 192 k-points, 9×9×9 k-mesh for the density and further k-points of its own for the field's response): 22 s on 16 vCPUs (AMD EPYC).", "pydefect, finite-size charge corrections, 6 runs: 2 s each on 4 vCPUs (AMD EPYC), summing to 12 s.", "Its runs, timed or not, include those on the perfect crystal, and the semilocal search for the defect's structures."]}}